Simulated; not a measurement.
{"formula": "FrNp2O6", "space_group": "P-1", "property": "electric field gradients and quadrupole couplings", "method": {"name": "r²SCAN+U (U = 1 eV on Np)", "program": "dft", "known_error": "In our tests on 74 crystals, none a known magnet or with a U, 83 quadrupole couplings lay typically 10% from the measured ones, but small ones can be far off, and in four salts with nearly degenerate d orbitals Fe's Mössbauer splittings were mostly 1.6 to 3 times too large."}, "notes": ["The gradients are for atoms at rest. Vzz is the tensor's principal value of largest size. A coupling is the size of eQVzz/h, for the isotope's tabulated quadrupole moment Q (Stone, IAEA, INDC(NDS)-0833, 2021). A site's number counts its element's sites in the structure's order.", "Spin–orbit coupling is left out, which can move the gradients at and beside Np. In our tests it moved some heavy elements' by next to nothing, and Bi's in Bi₂Se₃ by over half.", "We haven't compared a gradient at Fr with measurement, so the known error doesn't cover it.", "The gradients are those of the magnetic state, whose order, uneven filling of the orbitals or slight distortion can give a site a gradient or an asymmetry that the structure's symmetry forbids. Where it makes a site's atoms differ, the largest is given. An NQR line leaves out the hyperfine field of that order, which would split it.", "The remaining notes are on the crystal's structure and ground state.", "Nearly all the compounds of Fr from which the hull is built are copies of like elements' compounds, so a missing competing phase is likelier than usual.", "The ground state's moments on neptunium are the spins alone, without the orbital moments that spin–orbit coupling brings. The real moments on neptunium, and their order, may be quite different, or they may vanish.", "With spin–orbit coupling a gap in r²SCAN+U is usually too narrow, so it needn't be nearer the real one than the gap without.", "r²SCAN+U can choose the wrong magnetic order, or give one to a crystal that really has none.", "With a U, an order of the f orbitals can distort a crystal far more than it really does."], "caution": "Some of these results are doubtful; see the notes after them.", "structure": {"cell": {"a": 7.903, "b": 7.912, "c": 7.921, "alpha": 89.86, "beta": 60.18, "gamma": 60.43}, "sites": [["Fr", "2i", 0.2454, 0.3893, 0.6239], ["Np", "1a", 0, 0, 0], ["Np", "1b", 0, 0, 0.5], ["Np", "1d", 0.5, 0, 0], ["Np", "1e", 0.5, 0.5, 0], ["O", "2i", 0.1348, 0.928, 0.6605], ["O", "2i", 0.2159, 0.709, 0.327], ["O", "2i", 0.2175, 0.0756, 0.9364], ["O", "2i", 0.2736, 0.0688, 0.289], ["O", "2i", 0.2914, 0.6678, 0.9137], ["O", "2i", 0.3674, 0.3318, 0.0572]], "relaxed_in": "r²SCAN+U (U = 1 eV on Np)", "starting_structure": "a guess, made by putting other elements into another crystal's structure, with its cell estimated from like compounds, by learned potentials and a fit to DFT's volumes"}, "values": {"sites": {"Fr": {"Vzz_1e21_V_per_m2": -0.74, "asymmetry": 0.27}, "Np1": {"Vzz_1e21_V_per_m2": null}, "Np2": {"Vzz_1e21_V_per_m2": null}, "Np3": {"Vzz_1e21_V_per_m2": null}, "Np4": {"Vzz_1e21_V_per_m2": null}, "O1": {"Vzz_1e21_V_per_m2": 3.78, "asymmetry": 0.67, "Vzz_axis": "towards a neighbouring Np", "isotope": "17O", "quadrupole_coupling_size_MHz": 2.34, "highest_NQR_line_MHz": 0.654}, "O2": {"Vzz_1e21_V_per_m2": 3.95, "asymmetry": 0.88, "Vzz_axis": "towards a neighbouring Np", "isotope": "17O", "quadrupole_coupling_size_MHz": 2.45, "highest_NQR_line_MHz": 0.66}, "O3": {"Vzz_1e21_V_per_m2": 2.79, "asymmetry": 0.39, "Vzz_axis": "towards a neighbouring Np", "isotope": "17O", "quadrupole_coupling_size_MHz": 1.73, "highest_NQR_line_MHz": 0.504}, "O4": {"Vzz_1e21_V_per_m2": 3.2, "asymmetry": 0.39, "Vzz_axis": "at 13° to its shortest bond (to Np)", "isotope": "17O", "quadrupole_coupling_size_MHz": 1.98, "highest_NQR_line_MHz": 0.577}, "O5": {"Vzz_1e21_V_per_m2": 3.6, "asymmetry": 0.98, "isotope": "17O", "quadrupole_coupling_size_MHz": 2.23, "highest_NQR_line_MHz": 0.591}, "O6": {"Vzz_1e21_V_per_m2": 3.46, "asymmetry": 0.55, "Vzz_axis": "towards a neighbouring Np", "isotope": "17O", "quadrupole_coupling_size_MHz": 2.14, "highest_NQR_line_MHz": 0.611}}}, "ground_state": {"method": "r²SCAN+U", "program": "dft", "energy_above_hull_meV_per_atom": 0, "magnetic_order": "ferrimagnetic"}, "notes_on_the_results": {"notes": ["In 10²¹ V/m², Vzz comes out as +18.9 (asymmetry 0.77) at Np1, −10.8 (asymmetry 0.90) at Np2, −22.6 (asymmetry 0.93) at Np3 and −8.19 (asymmetry 0.61) at Np4. That isn't given as a value, since the f shell may be partly filled, and this calculation can't be relied on for which of its orbitals are filled.", "By Löwdin's projections, O1's p orbital along the axis of Vzz holds 1.47 electrons, and the two across it 1.63 each on average; O2's p orbital along the axis of Vzz holds 1.47 electrons, and the two across it 1.63 each on average; O5's p orbital along the axis of Vzz holds 1.48 electrons, and the two across it 1.63 each on average. These counts move charge from anions to cations, so they compare only between sites with like neighbours, and to about 0.03 electron. In our tests an imbalance of under 0.2 electron followed the gradient poorly.", "Where the asymmetry is near 1, Vzz's sign and axis say little.", "The remaining notes are on the crystal's structure and ground state.", "The crystal's relaxation began in space group Fd-3m with 18 atoms in the primitive cell, and didn't keep that symmetry.", "The electrons with a U may settle in several states, and this is the lowest that a search found in this cell."]}, "run_times": {"this_property": ["r²SCAN+U single point with electric field gradients (18 atoms, 160 k-points, spin-polarised): 2.8 min on 16 vCPUs (Intel Xeon).", "r²SCAN+U single point (18 atoms, 160 k-points, spin-polarised): 3.3 min on 16 vCPUs (Intel Xeon).", "Together these used 98 vCPU-minutes."]}}